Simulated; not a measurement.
{"material": "amorphous Ca₀.₆La₀.₄O₁.₂ on Si", "family": "amorphous insulators on silicon, germanium and other cubic channels", "design": {"channel": "Si", "host": "Ca", "guest": "La", "share": 0.4, "nitrogen": 0}, "what": "one periodic stack of amorphous Ca₀.₆La₀.₄O₁.₂ and Si(001), with two interfaces", "formula": "Ca30La20O76Si88", "method": "A stack is periodic, with two abrupt interfaces on Si(001), and has no native oxide, interlayer, hydrogen or fixed charge. The insulator has just enough extra anions to take the electrons of the faces' cut bonds. The insulator was melted and quenched between the faces by the learned potential PET-MAD, with every mass set to 25 u, under restraints that keep the channel whole, its back bonds free of anions, the anions apart and the film unpolarised. Then r²SCAN relaxed it for up to about eight steps at one k-point, with the channel's inner planes held, and lined up the two sides by the potentials at their atoms. The insulator's edges are medians over 6 cells of the glass alone, which PET-MAD quenched and r²SCAN relaxed. They are from PBE0 with 1/ε∞ of exact exchange, in one snapshot of PET-MAD's zero-point and 300 K vibrations. The channel's edges are HSE06's at r²SCAN's lattice, with the valence edge raised as spin–orbit coupling raises r²SCAN's. The code is our DFT code, but for the channel's lattice and spin–orbit shift and the glass's ε∞, which are VASP's.", "check_against_measurements": {"summary": "This method failed its check, against internal photoemission from one group on 12 channels and photoemission from seven groups on silicon. Between channels, a change in the insulator's conduction edge over the channel's valence edge was 0.68 eV off (root mean square), where 0.5 was allowed and predicting no change gives 0.70. A change of insulator was 0.69 eV off for electrons, against 0.64, and 0.87 for holes, against 0.92. Without silica, both were about twice as far off as predicting no change. Against internal photoemission, the conduction edges of insulators other than silica lay 0.5 eV too low on silicon, on average, and 0.5 eV too high on germanium. Barriers for holes were 0.7 eV too high on average, and Al₂O₃'s and HfO₂'s on silicon 0.9 to 2.3 eV too high. Nine of the alloy channels weren't compared, SiGe among them. The channel's gap, which the barrier for electrons subtracts, is unchecked, as are the density, the permittivity and the bonds.", "properties": {}}, "caveats": ["The potential feels no long-range field, and it sets where the ions near the interface end up, and so the interface's dipole. Melting eight pairs again in r²SCAN moved their mean barriers by up to 0.7 eV, and the standard errors leave that out.", "A stack has a gap if r²SCAN gives it over 0.3 eV at its one k-point. The others are averaged in, and the mean is unsound if they are the majority.", "By our own rule, a cell is partly crystallised if its cations' strongest Bragg peak is over half a perfect crystal's. Glassy ones have 0.15 to 0.4 of it, and some lie between.", "The hybrid's gaps of these glasses can miss those of real films by about 2 eV either way. Silica's is 9.9 eV against a measured 8.9 (Afanas'ev and Stesmans, 2000)."], "this_stack": {"electron_barrier_ev": 1.204, "hole_barrier_ev": 2.362, "r2scan_gap_at_one_k_point_ev": 1.187}, "mean_of_all_stacks": {"electron_barrier_ev": 1.303, "hole_barrier_ev": 2.262, "percent_with_a_gap": 100.0}, "partly_crystallised": false, "strongest_bragg_peak_of_the_cations": 0.221, "mean_atom_of_the_channel_faces": {"bonds_to_insulator_anions": 2.0, "bonds_to_insulator_cations": 0.0, "bonds_along_the_face": 0.0, "share_with_under_four_bonds": 0.0}, "largest_force_left_ev_angstrom": 0.123, "quench_ps": 14.4, "structure_from_learned_potential": {"lattice_angstrom": [[10.88, 0.0, 0.0], [0.0, 10.88, 0.0], [0.0, 0.0, 33.605]], "sites_fractional": [["Si", 0.9907, 0.9936, 0.401], ["Si", 0.2836, 0.2796, 0.4068], ["Si", 0.037, 0.5311, 0.4095], ["Si", 0.2331, 0.7497, 0.4011], ["Si", 0.5391, 0.0235, 0.411], ["Si", 0.7387, 0.2395, 0.4042], ["Si", 0.4874, 0.4865, 0.4007], ["Si", 0.783, 0.774, 0.401], ["Si", 0.1335, 0.3818, 0.3671], ["Si", 0.3854, 0.1255, 0.3686], ["Si", 0.1256, 0.8823, 0.3603], ["Si", 0.3751, 0.6312, 0.3639], ["Si", 0.6267, 0.3738, 0.3625], ["Si", 0.8777, 0.1336, 0.3631], ["Si", 0.6291, 0.8796, 0.3661], ["Si", 0.8867, 0.6224, 0.3649], ["Si", 0.0063, 0.2575, 0.3248], ["Si", 0.2579, 0.0073, 0.3244], ["Si", 0.0016, 0.7512, 0.3224], ["Si", 0.2524, 0.5038, 0.3236], ["Si", 0.5006, 0.2483, 0.3236], ["Si", 0.7525, 0.0029, 0.3238], ["Si", 0.5034, 0.7543, 0.3247], ["Si", 0.7538, 0.5018, 0.3243], ["Si", 0.125, 0.125, 0.2833], ["Si", 0.375, 0.375, 0.2833], ["Si", 0.125, 0.625, 0.2833], ["Si", 0.375, 0.875, 0.2833], ["Si", 0.625, 0.125, 0.2833], ["Si", 0.875, 0.375, 0.2833], ["Si", 0.625, 0.625, 0.2833], ["Si", 0.875, 0.875, 0.2833], ["Si", 0.0, 0.0, 0.2428], ["Si", 0.25, 0.25, 0.2428], ["Si", 0.0, 0.5, 0.2428], ["Si", 0.25, 0.75, 0.2428], ["Si", 0.5, 0.0, 0.2428], ["Si", 0.75, 0.25, 0.2428], ["Si", 0.5, 0.5, 0.2428], ["Si", 0.75, 0.75, 0.2428], ["Si", 0.125, 0.375, 0.2023], ["Si", 0.375, 0.125, 0.2023], ["Si", 0.125, 0.875, 0.2023], ["Si", 0.375, 0.625, 0.2023], ["Si", 0.625, 0.375, 0.2023], ["Si", 0.875, 0.125, 0.2023], ["Si", 0.625, 0.875, 0.2023], ["Si", 0.875, 0.625, 0.2023], ["Si", 0.0, 0.25, 0.1619], ["Si", 0.25, 0.0, 0.1619], ["Si", 0.0, 0.75, 0.1619], ["Si", 0.25, 0.5, 0.1619], ["Si", 0.5, 0.25, 0.1619], ["Si", 0.75, 0.0, 0.1619], ["Si", 0.5, 0.75, 0.1619], ["Si", 0.75, 0.5, 0.1619], ["Si", 0.125, 0.125, 0.1214], ["Si", 0.375, 0.375, 0.1214], ["Si", 0.125, 0.625, 0.1214], ["Si", 0.375, 0.875, 0.1214], ["Si", 0.625, 0.125, 0.1214], ["Si", 0.875, 0.375, 0.1214], ["Si", 0.625, 0.625, 0.1214], ["Si", 0.875, 0.875, 0.1214], ["Si", 0.001, 0.9968, 0.0793], ["Si", 0.2516, 0.2502, 0.0803], ["Si", 0.0008, 0.5005, 0.0816], ["Si", 0.2484, 0.7505, 0.0814], ["Si", 0.5003, 0.0001, 0.0821], ["Si", 0.7501, 0.2491, 0.0798], ["Si", 0.4983, 0.5017, 0.079], ["Si", 0.7497, 0.7504, 0.0796], ["Si", 0.1274, 0.3785, 0.0407], ["Si", 0.3794, 0.1239, 0.0408], ["Si", 0.1275, 0.8701, 0.0384], ["Si", 0.3683, 0.6284, 0.0393], ["Si", 0.6275, 0.3791, 0.0382], ["Si", 0.8706, 0.1161, 0.0386], ["Si", 0.6175, 0.8744, 0.0403], ["Si", 0.8818, 0.6272, 0.0399], ["Si", 0.9868, 0.2621, 0.0038], ["Si", 0.2754, 0.9784, 0.001], ["Si", 0.0187, 0.7312, 0.9961], ["Si", 0.2261, 0.5246, 0.9979], ["Si", 0.5199, 0.2318, 0.9999], ["Si", 0.7179, 0.0136, 0.998], ["Si", 0.4763, 0.7681, 0.9989], ["Si", 0.7821, 0.4819, 0.9998], ["Ca", 0.3657, 0.6365, 0.5773], ["O", 0.2066, 0.7089, 0.769], ["Ca", 0.789, 0.5061, 0.7535], ["O", 0.3372, 0.0901, 0.5261], ["Ca", 0.4701, 0.4989, 0.4973], ["O", 0.9932, 0.4648, 0.7517], ["O", 0.9031, 0.4574, 0.5723], ["Ca", 0.3276, 0.5865, 0.7286], ["O", 0.1039, 0.1804, 0.7203], ["O", 0.3356, 0.3625, 0.7056], ["O", 0.0638, 0.2902, 0.5212], ["O", 0.0774, 0.8663, 0.6996], ["La", 0.5405, 0.4886, 0.9261], ["Ca", 0.6122, 0.1477, 0.91], ["La", 0.4595, 0.9326, 0.6558], ["La", 0.1468, 0.801, 0.8296], ["Ca", 0.1422, 0.1273, 0.8363], ["O", 0.6241, 0.1287, 0.9858], ["Ca", 0.08, 0.0994, 0.6608], ["O", 0.1228, 0.3582, 0.8905], ["O", 0.4949, 0.3255, 0.5338], ["O", 0.7238, 0.6641, 0.798], ["La", 0.9341, 0.9803, 0.9156], ["O", 0.2756, 0.8256, 0.4398], ["O", 0.2848, 0.4688, 0.9575], ["La", 0.399, 0.2693, 0.6467], ["O", 0.4525, 0.5089, 0.7875], ["La", 0.4898, 0.6655, 0.8368], ["O", 0.3492, 0.129, 0.8816], ["O", 0.4313, 0.7027, 0.5183], ["O", 0.3078, 0.7645, 0.8707], ["La", 0.6294, 0.7583, 0.745], ["Ca", 0.2881, 0.1789, 0.7505], ["La", 0.1852, 0.7643, 0.6481], ["Ca", 0.035, 0.6631, 0.7329], ["O", 0.9512, 0.7887, 0.9581], ["O", 0.6458, 0.8364, 0.6717], ["O", 0.0396, 0.2234, 0.9604], ["Ca", 0.2411, 0.6922, 0.4902], ["O", 0.5411, 0.7025, 0.9618], ["Ca", 0.2628, 0.8893, 0.7389], ["O", 0.1386, 0.6409, 0.4199], ["O", 0.4833, 0.2063, 0.7821], ["Ca", 0.8309, 0.6334, 0.8536], ["O", 0.2295, 0.2261, 0.4484], ["O", 0.9875, 0.4813, 0.452], ["O", 0.732, 0.2909, 0.7584], ["O", 0.6092, 0.5567, 0.7119], ["O", 0.5596, 0.5442, 0.4378], ["O", 0.0698, 0.9465, 0.6043], ["La", 0.9157, 0.3579, 0.9152], ["Ca", 0.7652, 0.5109, 0.4548], ["O", 0.3614, 0.7644, 0.6926], ["Ca", 0.7284, 0.9045, 0.8231], ["O", 0.8638, 0.4247, 0.8517], ["O", 0.7602, 0.9551, 0.7526], ["O", 0.8296, 0.6907, 0.7184], ["Ca", 0.9275, 0.8535, 0.4771], ["Ca", 0.0565, 0.5155, 0.5262], ["O", 0.8755, 0.7032, 0.6307], ["O", 0.0594, 0.6163, 0.8511], ["O", 0.8816, 0.3681, 0.9911], ["O", 0.2233, 0.0426, 0.9612], ["Ca", 0.2736, 0.2918, 0.5146], ["Ca", 0.207, 0.5718, 0.8996], ["La", 0.9555, 0.7936, 0.5732], ["O", 0.6738, 0.5654, 0.5113], ["La", 0.6224, 0.7674, 0.5019], ["Ca", 0.2938, 0.9379, 0.9082], ["O", 0.5721, 0.2395, 0.6816], ["Ca", 0.2624, 0.0016, 0.582], ["O", 0.264, 0.5001, 0.5149], ["Ca", 0.9191, 0.1653, 0.7455], ["Ca", 0.6814, 0.4394, 0.5631], ["O", 0.2854, 0.1019, 0.6411], ["Ca", 0.2938, 0.021, 0.4638], ["La", 0.057, 0.4157, 0.8163], ["O", 0.1407, 0.5796, 0.6823], ["O", 0.3758, 0.8746, 0.9818], ["La", 0.6751, 0.6319, 0.6513], ["O", 0.8285, 0.1791, 0.9005], ["O", 0.7636, 0.7283, 0.4468], ["O", 0.7383, 0.2335, 0.5744], ["O", 0.0481, 0.7326, 0.5115], ["O", 0.7948, 0.8645, 0.5282], ["O", 0.4698, 0.2758, 0.9567], ["O", 0.2289, 0.2936, 0.8053], ["Ca", 0.5306, 0.3825, 0.737], ["O", 0.6395, 0.1341, 0.4182], ["O", 0.8869, 0.8836, 0.4097], ["La", 0.2515, 0.2498, 0.9337], ["O", 0.4237, 0.0223, 0.7191], ["O", 0.4996, 0.9785, 0.4548], ["O", 0.1206, 0.6245, 0.9802], ["O", 0.7567, 0.5265, 0.9543], ["O", 0.9574, 0.2026, 0.8111], ["O", 0.8573, 0.0905, 0.6752], ["La", 0.4139, 0.3419, 0.8337], ["Ca", 0.7053, 0.1654, 0.637], ["O", 0.1094, 0.9658, 0.8784], ["O", 0.8377, 0.8386, 0.8767], ["La", 0.8655, 0.8786, 0.6859], ["O", 0.5247, 0.1013, 0.607], ["O", 0.3528, 0.8295, 0.6057], ["O", 0.3858, 0.3863, 0.42], ["O", 0.5957, 0.3324, 0.8793], ["O", 0.531, 0.8506, 0.8011], ["O", 0.8028, 0.3016, 0.4424], ["La", 0.953, 0.2559, 0.5775], ["Ca", 0.7342, 0.7464, 0.9357], ["O", 0.5496, 0.548, 0.6041], ["La", 0.5577, 0.1377, 0.5416], ["Ca", 0.4417, 0.0271, 0.8226], ["Ca", 0.01, 0.5248, 0.6272], ["O", 0.7425, 0.9545, 0.9548], ["O", 0.6358, 0.0692, 0.847], ["La", 0.7521, 0.2493, 0.8306], ["La", 0.6124, 0.1065, 0.7373], ["Ca", 0.1173, 0.3761, 0.7011], ["O", 0.6384, 0.6344, 0.8851], ["Ca", 0.0099, 0.2564, 0.4581], ["O", 0.3893, 0.5069, 0.878], ["O", 0.0331, 0.0334, 0.4457], ["O", 0.1344, 0.6428, 0.5907], ["O", 0.2432, 0.996, 0.7966], ["O", 0.054, 0.3134, 0.6357]]}, "structure_after_r2scan": {"lattice_angstrom": [[10.88, 0.0, 0.0], [0.0, 10.88, 0.0], [0.0, 0.0, 33.605]], "sites_fractional": [["Si", 0.9882, 0.991, 0.4014], ["Si", 0.2823, 0.2804, 0.4072], ["Si", 0.0327, 0.5278, 0.4084], ["Si", 0.2294, 0.7461, 0.4016], ["Si", 0.5341, 0.0211, 0.4108], ["Si", 0.7346, 0.2353, 0.4049], ["Si", 0.4844, 0.4883, 0.4], ["Si", 0.7824, 0.7714, 0.4003], ["Si", 0.1327, 0.3804, 0.3668], ["Si", 0.3841, 0.1261, 0.3688], ["Si", 0.1245, 0.8812, 0.3608], ["Si", 0.3726, 0.6316, 0.3635], ["Si", 0.6253, 0.373, 0.3631], ["Si", 0.876, 0.1324, 0.3635], ["Si", 0.6269, 0.8778, 0.3663], ["Si", 0.8859, 0.6219, 0.364], ["Si", 0.0051, 0.2559, 0.3247], ["Si", 0.257, 0.0066, 0.3245], ["Si", 0.0015, 0.7512, 0.3221], ["Si", 0.2513, 0.5031, 0.3233], ["Si", 0.5002, 0.248, 0.3236], ["Si", 0.7512, 0.0014, 0.3239], ["Si", 0.5025, 0.7536, 0.3243], ["Si", 0.7525, 0.5003, 0.3241], ["Si", 0.125, 0.125, 0.2833], ["Si", 0.375, 0.375, 0.2833], ["Si", 0.125, 0.625, 0.2833], ["Si", 0.375, 0.875, 0.2833], ["Si", 0.625, 0.125, 0.2833], ["Si", 0.875, 0.375, 0.2833], ["Si", 0.625, 0.625, 0.2833], ["Si", 0.875, 0.875, 0.2833], ["Si", 0.0, 0.0, 0.2428], ["Si", 0.25, 0.25, 0.2428], ["Si", 0.0, 0.5, 0.2428], ["Si", 0.25, 0.75, 0.2428], ["Si", 0.5, 0.0, 0.2428], ["Si", 0.75, 0.25, 0.2428], ["Si", 0.5, 0.5, 0.2428], ["Si", 0.75, 0.75, 0.2428], ["Si", 0.125, 0.375, 0.2023], ["Si", 0.375, 0.125, 0.2023], ["Si", 0.125, 0.875, 0.2023], ["Si", 0.375, 0.625, 0.2023], ["Si", 0.625, 0.375, 0.2023], ["Si", 0.875, 0.125, 0.2023], ["Si", 0.625, 0.875, 0.2023], ["Si", 0.875, 0.625, 0.2023], ["Si", 0.0, 0.25, 0.1619], ["Si", 0.25, 0.0, 0.1619], ["Si", 0.0, 0.75, 0.1619], ["Si", 0.25, 0.5, 0.1619], ["Si", 0.5, 0.25, 0.1619], ["Si", 0.75, 0.0, 0.1619], ["Si", 0.5, 0.75, 0.1619], ["Si", 0.75, 0.5, 0.1619], ["Si", 0.125, 0.125, 0.1214], ["Si", 0.375, 0.375, 0.1214], ["Si", 0.125, 0.625, 0.1214], ["Si", 0.375, 0.875, 0.1214], ["Si", 0.625, 0.125, 0.1214], ["Si", 0.875, 0.375, 0.1214], ["Si", 0.625, 0.625, 0.1214], ["Si", 0.875, 0.875, 0.1214], ["Si", 0.9999, 0.9969, 0.0796], ["Si", 0.2503, 0.2503, 0.0807], ["Si", 0.9997, 0.4999, 0.0815], ["Si", 0.2463, 0.7512, 0.0816], ["Si", 0.4994, 0.9998, 0.0827], ["Si", 0.7489, 0.2485, 0.08], ["Si", 0.4974, 0.5012, 0.0797], ["Si", 0.7494, 0.7497, 0.0801], ["Si", 0.1241, 0.3749, 0.0407], ["Si", 0.3743, 0.1203, 0.0418], ["Si", 0.1229, 0.8691, 0.0386], ["Si", 0.364, 0.6245, 0.0407], ["Si", 0.6221, 0.3758, 0.0387], ["Si", 0.8669, 0.1126, 0.0389], ["Si", 0.6138, 0.8704, 0.0417], ["Si", 0.8766, 0.6241, 0.04], ["Si", 0.9818, 0.2581, 0.0042], ["Si", 0.2723, 0.9754, 0.0014], ["Si", 0.0136, 0.728, 0.9969], ["Si", 0.2221, 0.5221, 0.9988], ["Si", 0.5132, 0.2268, 0.0012], ["Si", 0.7112, 0.0092, 0.9994], ["Si", 0.4711, 0.7637, 0.0009], ["Si", 0.776, 0.4768, 0.0003], ["Ca", 0.3503, 0.6156, 0.5744], ["O", 0.1697, 0.7043, 0.7658], ["Ca", 0.7583, 0.4992, 0.7558], ["O", 0.3173, 0.0785, 0.5268], ["Ca", 0.4546, 0.4883, 0.4942], ["O", 0.9633, 0.4349, 0.7483], ["O", 0.8783, 0.4422, 0.5709], ["Ca", 0.2968, 0.5807, 0.7266], ["O", 0.0909, 0.1662, 0.7168], ["O", 0.3072, 0.3537, 0.7091], ["O", 0.0501, 0.284, 0.5207], ["O", 0.0433, 0.8592, 0.6959], ["La", 0.5251, 0.4799, 0.9271], ["Ca", 0.6002, 0.1367, 0.9113], ["La", 0.4313, 0.9021, 0.6504], ["La", 0.1246, 0.7903, 0.828], ["Ca", 0.1203, 0.1179, 0.8354], ["O", 0.6199, 0.1262, 0.9873], ["Ca", 0.046, 0.0735, 0.6599], ["O", 0.104, 0.3577, 0.8911], ["O", 0.4778, 0.3148, 0.5313], ["O", 0.6925, 0.6546, 0.8006], ["La", 0.9155, 0.9699, 0.9145], ["O", 0.2695, 0.8189, 0.4411], ["O", 0.2802, 0.4664, 0.9583], ["La", 0.3661, 0.2098, 0.658], ["O", 0.4256, 0.502, 0.789], ["La", 0.4678, 0.6532, 0.8378], ["O", 0.3205, 0.1243, 0.8797], ["O", 0.4137, 0.6915, 0.5155], ["O", 0.2822, 0.7525, 0.8708], ["La", 0.5928, 0.7458, 0.7457], ["Ca", 0.2637, 0.175, 0.7528], ["La", 0.1482, 0.7499, 0.6443], ["Ca", 0.0049, 0.6429, 0.7298], ["O", 0.9454, 0.7835, 0.9586], ["O", 0.6165, 0.8124, 0.6721], ["O", 0.0315, 0.2175, 0.9606], ["Ca", 0.2197, 0.6845, 0.4902], ["O", 0.5343, 0.6942, 0.9643], ["Ca", 0.2202, 0.8901, 0.7341], ["O", 0.1357, 0.6358, 0.4197], ["O", 0.4615, 0.1924, 0.7824], ["Ca", 0.807, 0.6219, 0.8542], ["O", 0.2271, 0.2264, 0.4487], ["O", 0.9815, 0.4764, 0.4504], ["O", 0.7071, 0.2874, 0.7609], ["O", 0.5786, 0.5491, 0.7139], ["O", 0.5537, 0.5513, 0.4369], ["O", 0.0218, 0.9352, 0.5991], ["La", 0.9, 0.3486, 0.9152], ["Ca", 0.7591, 0.5063, 0.4549], ["O", 0.3246, 0.7615, 0.6918], ["Ca", 0.6987, 0.8866, 0.8236], ["O", 0.8431, 0.4152, 0.8518], ["O", 0.7174, 0.9292, 0.7536], ["O", 0.803, 0.6767, 0.721], ["Ca", 0.9099, 0.8545, 0.4783], ["Ca", 0.0412, 0.5081, 0.5291], ["O", 0.8563, 0.6862, 0.6329], ["O", 0.0383, 0.6077, 0.8502], ["O", 0.8778, 0.3654, 0.9921], ["O", 0.2219, 0.0394, 0.9612], ["Ca", 0.2597, 0.2839, 0.5165], ["Ca", 0.1893, 0.5661, 0.8997], ["La", 0.9149, 0.7752, 0.5719], ["O", 0.6573, 0.5562, 0.5094], ["La", 0.5983, 0.7573, 0.4952], ["Ca", 0.2712, 0.9305, 0.9067], ["O", 0.5594, 0.2469, 0.6829], ["Ca", 0.2196, 0.9744, 0.5769], ["O", 0.2501, 0.4931, 0.5176], ["Ca", 0.9045, 0.2026, 0.7432], ["Ca", 0.66, 0.4295, 0.5609], ["O", 0.2436, 0.0482, 0.6377], ["Ca", 0.2826, 0.017, 0.463], ["La", 0.0359, 0.4096, 0.8162], ["O", 0.1165, 0.5654, 0.6805], ["O", 0.3726, 0.8707, 0.9837], ["La", 0.6564, 0.61, 0.6527], ["O", 0.8136, 0.1682, 0.9013], ["O", 0.7618, 0.722, 0.4454], ["O", 0.7138, 0.2202, 0.5739], ["O", 0.0262, 0.7274, 0.5118], ["O", 0.7649, 0.8562, 0.526], ["O", 0.4591, 0.2672, 0.9581], ["O", 0.2063, 0.2866, 0.8069], ["Ca", 0.5013, 0.3762, 0.7375], ["O", 0.6371, 0.1289, 0.4192], ["O", 0.8835, 0.8826, 0.4102], ["La", 0.2393, 0.2472, 0.9329], ["O", 0.4001, 0.0475, 0.7074], ["O", 0.4907, 0.9734, 0.454], ["O", 0.1175, 0.623, 0.9815], ["O", 0.7472, 0.5178, 0.9546], ["O", 0.9381, 0.1981, 0.8102], ["O", 0.8126, 0.0857, 0.6838], ["La", 0.3953, 0.3306, 0.8346], ["Ca", 0.6822, 0.1662, 0.6381], ["O", 0.0898, 0.9559, 0.877], ["O", 0.8174, 0.8273, 0.8771], ["La", 0.8285, 0.8698, 0.6902], ["O", 0.5059, 0.0856, 0.6114], ["O", 0.3155, 0.8051, 0.6014], ["O", 0.384, 0.3881, 0.4207], ["O", 0.5782, 0.3207, 0.8805], ["O", 0.4975, 0.8389, 0.8026], ["O", 0.7971, 0.2964, 0.4435], ["La", 0.9287, 0.2406, 0.5741], ["Ca", 0.721, 0.7373, 0.9366], ["O", 0.5383, 0.5487, 0.6017], ["La", 0.5329, 0.1247, 0.544], ["Ca", 0.4198, 0.0193, 0.8221], ["Ca", 0.979, 0.5071, 0.6264], ["O", 0.7304, 0.9463, 0.9563], ["O", 0.6145, 0.0558, 0.8489], ["La", 0.7323, 0.2361, 0.8312], ["La", 0.5992, 0.1035, 0.7348], ["Ca", 0.1002, 0.3619, 0.6967], ["O", 0.6191, 0.6269, 0.8869], ["Ca", 0.0052, 0.2552, 0.4571], ["O", 0.3708, 0.493, 0.8797], ["O", 0.0318, 0.0314, 0.4459], ["O", 0.0987, 0.6204, 0.5888], ["O", 0.2227, 0.9902, 0.7939], ["O", 0.0171, 0.2911, 0.6347]]}, "definitions": "The barrier for holes is the channel's valence edge less the insulator's, and that for electrons is the insulator's conduction edge less the channel's. By our own rule, the glass's valence edge passes over one filled level for every 20 anions, which in oxides usually puts it 0.2 to 0.7 eV under the highest, and with nitrogen can put it further. Its conduction edge passes over up to as many empty levels that are spread over fewer than ten atoms.", "run_times": ["r²SCAN and HSE06 on the channel's crystal in our DFT code (8 atoms): 26 s on 16 vCPUs (Intel Xeon).", "melt, quench and vibrations of the glass with PET-MAD, 6 runs (99 atoms): 1,885 to 1,964 s each on 4 vCPUs (AMD EPYC).", "r²SCAN relaxation of the glass in our DFT code, 6 runs (99 atoms): 185 to 927 s each on 16 vCPUs (AMD EPYC, Intel Xeon).", "levels of the glass in our DFT code, once with HSE06 and twice with dielectric-dependent PBE0, 6 runs (99 atoms): 221 to 698 s each on 16 vCPUs (AMD EPYC).", "melt and quench of the insulator on the channel with PET-MAD, 10 runs (214 atoms): 634 to 1,375 s each on 16 vCPUs (AMD EPYC, Intel Xeon).", "r²SCAN relaxation of the stack in our DFT code, 10 runs (214 atoms): 192 to 502 s each on 16 vCPUs (AMD EPYC, Intel Xeon)."]}